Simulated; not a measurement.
{"formula": "Ti5CrRu4", "space_group": "P4/mmm", "property": "electric field gradients and quadrupole couplings", "method": {"name": "r²SCAN", "program": "dft", "known_error": "In our tests on 74 crystals, none a known magnet or with a U, 83 quadrupole couplings lay typically 10% from the measured ones, but small ones can be far off, and in four salts with nearly degenerate d orbitals Fe's Mössbauer splittings were mostly 1.6 to 3 times too large."}, "notes": ["The gradients are for atoms at rest. Vzz is the tensor's principal value of largest size. A coupling is the size of eQVzz/h, for the isotope's tabulated quadrupole moment Q (Stone, IAEA, INDC(NDS)-0833, 2021). A site's number counts its element's sites in the structure's order.", "The gradients are those of the magnetic state, whose order, uneven filling of the orbitals or slight distortion can give a site a gradient or an asymmetry that the structure's symmetry forbids. Where it makes a site's atoms differ, the largest is given. An NQR line leaves out the hyperfine field of that order, which would split it.", "The remaining notes are on the crystal's structure and ground state.", "r²SCAN puts the magnetic metals Cr, Fe and Co too low in energy beside many of their compounds, so one that has been made can seem unstable, most of all where that element is among its competing phases.", "r²SCAN can give a metal moments that are too large, or that the real one lacks, and can choose the wrong order."], "caution": "Some of these results are doubtful; see the notes after them.", "structure": {"cell": {"a": 3.061, "c": 15.4}, "sites": [["Ti", "1a", 0, 0, 0], ["Ti", "2g", 0, 0, 0.2], ["Ti", "2g", 0, 0, 0.3987], ["Cr", "1d", 0.5, 0.5, 0.5], ["Ru", "2h", 0.5, 0.5, 0.0996], ["Ru", "2h", 0.5, 0.5, 0.2988]], "relaxed_in": "r²SCAN", "starting_structure": "a calculated one from the Alexandria database"}, "values": {"sites": {"Ti1": {"Vzz_1e21_V_per_m2": 0.08, "asymmetry": 0.0, "Vzz_axis": "along c", "isotope": "49Ti", "quadrupole_coupling_size_MHz": 0.492, "highest_NQR_line_MHz": 0.106}, "Ti2": {"Vzz_1e21_V_per_m2": -0.07, "asymmetry": 0.0, "Vzz_axis": "along c", "isotope": "49Ti", "quadrupole_coupling_size_MHz": 0.426, "highest_NQR_line_MHz": 0.091}, "Ti3": {"Vzz_1e21_V_per_m2": -0.29, "asymmetry": 0.0, "Vzz_axis": "along c", "isotope": "49Ti", "quadrupole_coupling_size_MHz": 1.72, "highest_NQR_line_MHz": 0.368}, "Cr": {"Vzz_1e21_V_per_m2": 1.9, "asymmetry": 0.0, "isotope": "53Cr", "quadrupole_coupling_size_MHz": 6.91, "highest_NQR_line_MHz": 3.45}, "Ru1": {"Vzz_1e21_V_per_m2": 0.05, "asymmetry": 0.0, "isotope": "101Ru", "quadrupole_coupling_size_MHz": 0.509, "highest_NQR_line_MHz": 0.153}, "Ru2": {"Vzz_1e21_V_per_m2": -0.8, "asymmetry": 0.0, "isotope": "101Ru", "quadrupole_coupling_size_MHz": 8.91, "highest_NQR_line_MHz": 2.67}}}, "ground_state": {"method": "r²SCAN", "program": "dft", "energy_above_hull_meV_per_atom": 18, "magnetic_order": "ferromagnetic"}, "notes_on_the_results": {"notes": ["At Ti1, a coarser mesh of k-points changes the gradient by 13%.", "At Ti2, a coarser mesh of k-points changes the gradient by 22%.", "At Ti3, a coarser mesh of k-points changes the gradient by 8%.", "At Cr, Ru1 and Ru2, a coarser mesh of k-points may change the gradient by up to a quarter, or by 0.04 × 10²¹ V/m² where it is small."]}, "run_times": {"this_property": ["r²SCAN single point with electric field gradients, 2 runs (10 atoms, spin-polarised): 28 s (1,350 k-points) and 78 s (2,888 k-points) on 16 vCPUs (AMD EPYC)."]}}